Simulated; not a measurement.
{"formula": "La5Co2Ga", "space_group": "I4/mcm", "property": "magnetic ground state among collinear orders", "method": {"name": "r²SCAN", "program": "dft", "known_error": "On metals of V to Ni other than oxides and halides in our tests, it told rightly whether a magnet has a net moment or is an antiferromagnet in 82 of 96, made strong magnets' net moments 14% too large on average, and gave moments to 13 of 22 that have no magnetic order. Its competing phases and elements may have used any of our builds. Put on one zero, their energies agreed within 0.13 meV per atom in nine of ten, but about one magnetic run in fifty ended in another state."}, "notes": ["The moments are spins alone, and a site's is that within a sphere whose radius is about 0.4 of its atom's shortest bond.", "A label such as La2 counts that element's sites, in the structure's order.", "r²SCAN puts the magnetic metals Cr, Fe and Co too low in energy beside many of their compounds, so one that has been made can seem unstable, most of all where that element is among its competing phases.", "Plain r²SCAN's moments in the antiferromagnetic metals that we tested were about right where the measured ones are large, but 1 to 2 μB too high where those are about 2 μB or less. Plain r²SCAN also gives moments, small or large, to many metals that have no magnetic order."], "caution": "Some of these results are doubtful; see the notes after them.", "values": {"magnetic_order": "antiferromagnetic", "kind_of_order_is_decided_in_this_method": true, "net_moment_μB_per_formula_unit": 0.0, "site_moments_μB": {"La2": [0.07, -0.07], "Co": [1.13, -1.13]}, "list_of_orders": [{"order": "the ground state's order (spins opposed in none of the Co–Co pairs at 2.95 Å, all at 4.38 Å and none at 7.09 Å)", "energy_meV_per_magnetic_atom": -54}, {"order": "spins opposed in none of the Co–Co pairs at 2.95 Å, half at 4.38 Å and all at 7.09 Å", "energy_meV_per_magnetic_atom": -43}, {"order": "spins opposed in none of the Co–Co pairs at 2.95 Å, all at 4.38 Å and all at 7.09 Å", "energy_meV_per_magnetic_atom": -36}, {"order": "spins opposed in none of the Co–Co pairs at 2.95 Å, half at 4.38 Å and none at 7.09 Å (0.9 μB on Co)", "energy_meV_per_magnetic_atom": -32}, {"order": "parallel spins on Co (0.6 μB on Co)", "energy_meV_per_magnetic_atom": 0}, {"order": "spins opposed in all of the Co–Co pairs at 2.95 Å, half at 4.38 Å and half at 7.09 Å (0.8 μB on Co)", "energy_meV_per_magnetic_atom": 0.0}]}, "structure": {"cell": {"a": 8.005, "c": 13.36}, "sites": [["La", "4c", 0, 0, 0], ["La", "16l", 0.1604, 0.6604, 0.1389], ["Co", "8h", 0.3677, 0.8677, 0], ["Ga", "4a", 0, 0, 0.25]], "relaxed_in": "r²SCAN", "starting_structure": "a calculated one from the Alexandria database"}, "ground_state": {"method": "r²SCAN", "program": "dft", "energy_above_hull_meV_per_atom": 75}, "notes_on_the_results": {"notes": ["By their coarse meshes of k-points, the list's energies can be several meV off.", "Spins are parallel out to 3.00 Å, and opposed in all of the Co–Co pairs at 4.42 Å and in none at 6.26 Å. The spins form (100) layers 1.9 to 2.1 Å apart, two up and two down.", "This is the lowest state found from 11 collinear starts. The list's distances and energies, per Co, are from rougher runs with fewer k-points, on the structure relaxed from parallel spins. With the two compared states relaxed and with the full k-points, this state lies 68 meV per Co below the state whose large Co spins are parallel. The list leaves out further states, from +3.3 up."]}}